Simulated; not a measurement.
{"formula": "CaAg2F4", "space_group": "Cmmm", "property": "elastic stiffness", "method": {"name": "r²SCAN, from the stresses under strains of about 1% with the atoms relaxed, at 0 K", "program": "dft", "known_error": "In our tests of r²SCAN on semiconductors and insulators without moments, the bulk modulus was typically 6% from the measured one (167 crystals), and the shear modulus 4%, mostly too high (57)."}, "notes": ["The constants are the independent ones, in Voigt's notation, with x along a and y in the plane of a and b.", "The first three moduli are a polycrystal's, as Hill's means of Reuss's and Voigt's bounds, and they give the sound speeds and the Debye temperature. The hydrostatic bulk modulus is a single crystal's, in the limit of zero pressure. The minimum conductivity is Cahill's estimate of what vibrations alone would carry in the same solid fully disordered, at high temperature, and isn't the crystal's.", "An elastically stable crystal can still have unstable vibrations.", "The remaining notes are on the crystal's structure and ground state.", "r²SCAN puts Cu's and Ag's filled d levels too high, so such a compound's gap is typically 1 to 2 eV too narrow, and can close."], "caution": "Some of these results are doubtful; see the notes after them.", "values": {"bulk_modulus_GPa": 40.5, "shear_modulus_GPa": 11.1, "young_modulus_GPa": 30.5, "poisson_ratio": 0.37, "elastically_stable": true, "elastic_constants_GPa": {"C11": 38.5, "C12": 27.9, "C13": 47.0, "C22": 62.9, "C23": 37.7, "C33": 95.5, "C44": 14.6, "C55": 10.0, "C66": 8.9}, "density_g_per_cm3": 4.6, "hydrostatic_bulk_modulus_GPa": 34.1, "bulk_modulus_bounds_GPa": [34.1, 46.9], "shear_modulus_bounds_GPa": [9.9, 12.3], "universal_anisotropy_index": 1.6, "bulk_over_shear_modulus": 3.65, "young_moduli_along_x_y_z_GPa": [13.5, 42.3, 37.8], "linear_compressibilities_along_x_y_z_per_TPa": [28.8, 7.0, -6.46], "longitudinal_sound_speed_km_per_s": 3.47, "transverse_sound_speed_km_per_s": 1.55, "mean_sound_speed_km_per_s": 1.75, "debye_temperature_K": 202, "minimum_lattice_thermal_conductivity_W_per_m_K": 0.55}, "structure": {"cell": {"a": 6.664, "b": 10.002, "c": 3.592}, "sites": [["Ag", "4e", 0.25, 0.25, 0], ["Ca", "2c", 0.5, 0, 0.5], ["F", "4g", 0.293, 0, 0], ["F", "4j", 0, 0.2762, 0.5]], "relaxed_in": "r²SCAN", "starting_structure": "a calculated one from the Alexandria database"}, "ground_state": {"method": "r²SCAN", "program": "dft", "energy_above_hull_meV_per_atom": 128, "magnetic_order": "none"}, "notes_on_the_results": {"notes": ["The crystal is so anisotropic that its polycrystal's bulk modulus, and what follows from that, is only a rough guide."]}, "run_times": {"this_property": ["r²SCAN relaxation in a fixed cell for the elastic constants, 7 runs (7 atoms, 144 k-points): from 7 s (1 step) to 19 s (6 steps) on 4 vCPUs (AMD EPYC), summing to 1.7 min."]}}